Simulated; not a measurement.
{"formula": "K2SnF6", "space_group": "P-3m1", "property": "Bader charges", "method": {"name": "r²SCAN, with Bader's analysis of the density", "program": "our DFT code", "known_error": "In our tests on over 100 crystals, our DFT code's and VASP's mean charges of an element differed by 0.01 e in the median, and by about 0.3 e at most, in perchlorates, where our DFT code's match a calculation with all the electrons."}, "notes": ["A Bader charge is not an oxidation state: in a salt it's usually smaller, and in an alloy it also counts how the atoms share the space.", "Our own script averages the atoms' charges, and gives any maximum of the density on a bond between two like atoms of a non-metal or metalloid to those atoms.", "The values leave out spin–orbit coupling.", "The remaining notes are on the crystal's structure and ground state.", "The gap of a halide in r²SCAN is typically 25 to 35% too narrow, by our tests."], "caution": "The crystal's structure or ground state is in some doubt; see the notes after the results.", "values": {"mean_charges_e": {"K": 0.91, "Sn": 2.81, "F": -0.77}, "mean_basin_volumes_Å3": {"K": 18.8, "Sn": 9.2, "F": 15.1}}, "structure": {"cell": {"a": 5.858, "c": 4.615}, "sites": [["K", "2d", "1/3", "2/3", 0.3012], ["Sn", "1a", 0, 0, 0], ["F", "6i", 0.1631, 0.8369, 0.7669]], "relaxed_in": "r²SCAN", "starting_structure": "a calculated one from the Materials Project"}, "ground_state": {"method": "r²SCAN", "program": "our DFT code", "energy_above_hull_meV_per_atom": 0, "magnetic_order": "none"}, "notes_on_the_results": {"notes": ["The remaining notes are on the crystal's structure and ground state.", "Learned potentials relaxed some other structures of this formula and put them higher, and DFT didn't calculate them, so one may still be lower."]}, "run_times": {"this_property": ["Our DFT code, r²SCAN single point with Bader charges (9 atoms, 384 k-points): 12 s on 4 vCPUs (Intel Xeon)."]}}